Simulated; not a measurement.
{"formula": "Cr2Ni9Al", "space_group": "P4/mmm", "property": "Bader charges", "method": {"name": "r²SCAN, with Bader's analysis of the density", "program": "our DFT code", "known_error": "In our tests on over 100 crystals, our DFT code's and VASP's mean charges of an element differed by 0.01 e in the median, and by about 0.3 e at most, in perchlorates, where our DFT code's match a calculation with all the electrons."}, "notes": ["Sites are numbered by element in the order of the structure's list, and are given only where an element's atoms differ by 0.05 e or more.", "A Bader charge is not an oxidation state: in a salt it's usually smaller, and in an alloy it also counts how the atoms share the space.", "Our own script averages the atoms' charges, and gives any maximum of the density on a bond between two like atoms of a non-metal or metalloid to those atoms.", "Electrons between the atoms, as in an electride, count as an atom's unless the density has a maximum there.", "The remaining notes are on the crystal's structure and ground state.", "r²SCAN puts the magnetic metals Cr, Fe and Co too low in energy beside many of their compounds, so one that has been made can seem unstable, most of all where that element is among its competing phases.", "r²SCAN can give a metal moments that are too large, or that the real one lacks, and can choose the wrong order."], "values": {"mean_charges_e": {"Cr": 0.85, "Ni": -0.42, "Al": 2.04}, "charges_of_unlike_sites_e": {"Ni1": -0.69, "Ni2": -0.28, "Ni3": -0.29, "Ni4": -0.48}, "mean_basin_volumes_Å3": {"Cr": 9.7, "Ni": 11.9, "Al": 5.0}}, "structure": {"cell": {"a": 3.52, "c": 10.617}, "sites": [["Cr", "2g", 0, 0, 0.3329], ["Ni", "1c", 0.5, 0.5, 0], ["Ni", "2e", 0, 0.5, 0.5], ["Ni", "2h", 0.5, 0.5, 0.332], ["Ni", "4i", 0, 0.5, 0.1665], ["Al", "1a", 0, 0, 0]], "relaxed_in": "r²SCAN", "starting_structure": "a calculated one from the Alexandria database"}, "ground_state": {"method": "r²SCAN", "program": "our DFT code", "energy_above_hull_meV_per_atom": 16, "magnetic_order": "ferrimagnetic"}, "run_times": {"this_property": ["Our DFT code, r²SCAN single point with Bader charges (12 atoms, 800 k-points, spin-polarised): 58 s on 16 vCPUs (AMD EPYC)."]}}